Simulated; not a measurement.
{"formula": "Pb4Ga4GeS12", "space_group": "P-42_1c", "property": "relaxed structure and ground state", "method": {"name": "r²SCAN+rVV10", "program": "dft", "spin_orbit_shift_from": {"band gap": "r²SCAN+rVV10+SOC", "formation energy": "r²SCAN+rVV10+SOC"}, "in_general": "The crystal is relaxed with density functional theory in a plane-wave PAW code, using r²SCAN+rVV10, with spin. That is r²SCAN, a meta-GGA functional, with the nonlocal rVV10 term for dispersion forces. DFT starts from a learned potential's guess (PET-MAD or PET-OMat) where that lies near the starting structure, and from the starting structure too where the guess goes far. A few collinear magnetic orders are tried wherever a moment survives, and the relaxation keeps the starting symmetry unless such an order lowers it. All this is at 0 K, for perfectly ordered crystals, without zero-point energy, spin–orbit coupling or a Hubbard U.", "caveats": ["The edges weren't searched for, so the gap with spin–orbit coupling may be narrower."]}, "structure": {"cell": {"a": 12.678, "c": 6.11}, "sites": [["Pb", "8e", 0.0097, 0.3164, 0.4144], ["Ga", "8e", 0.1481, 0.7649, 0.9548], ["Ge", "2a", 0, 0, 0], ["S", "8e", 0.0175, 0.6413, 0.961], ["S", "8e", 0.0917, 0.0961, 0.2367], ["S", "8e", 0.1902, 0.7965, 0.3106]], "relaxed_in": "r²SCAN+rVV10", "starting_structure": "a measured one from the Crystallography Open Database", "before_relaxation": {"space_group": "P-42_1c", "cell": {"a": 12.673, "c": 6.128}, "sites": [["Pb", "8e", 0.0106, 0.3139, 0.4118], ["Ga", "8e", 0.1482, 0.7645, 0.9509], ["Ge", "2a", 0, 0, 0], ["S", "8e", 0.0176, 0.6401, 0.9641], ["S", "8e", 0.0933, 0.0957, 0.2388], ["S", "8e", 0.1912, 0.797, 0.3044]]}}, "values": {"volume_Å3_per_atom": 23.38, "density_g_per_cm3": 5.29, "formation_energy_eV_per_atom": -0.738, "cohesive_energy_eV_per_atom": 3.86, "band_gap_eV": 2.57, "least_direct_gap_eV": 2.67, "formation_energy_with_spin_orbit_eV_per_atom": -0.691, "band_gap_with_spin_orbit_eV": 2.3, "magnetic_order": "none"}, "measured": ["Measured at an unlisted temperature: a = 12.673 Å and c = 6.128 Å (Chen et al., Inorganic Chemistry, 2013; COD 4335589). The relaxed volume is 0.2% smaller. In the measured cell, the relaxed fractional coordinates put every atom within 0.05 Å of its measured place."], "notes_on_the_results": {"notes": ["Relaxed Pb₄Ga₄GeS₁₂: space group P-42_1c, 42 atoms in the primitive cell, 23.38 Å³ per atom, 5.29 g/cm³", "Neighbours: Pb has 7 S at 2.84 to 3.40 Å [1 more S at 3.80 Å]. Ga has 4 S (1 at 2.26, 1 at 2.27 and 2 at 2.28 Å) [GaS₄ tetrahedron, angles 104 to 115°]. Ge has 4 S at 2.22 Å [GeS₄ tetrahedron, angles 99 to 115°]. S1 has 1 Ga at 2.28 Å and 4 Pb at 2.84 to 3.40 Å. S2 has 1 Ge at 2.22 Å, 1 Ga at 2.26 Å (Ge–S–Ga 104°) and 1 Pb at 3.17 Å. S3 has 2 Ga at 2.27 and 2.28 Å (109° apart) and 2 Pb at 2.98 and 3.38 Å. The shortest Pb–Ga distance is 3.52 Å, Ga–Ge 3.53 Å and Ga–Ga 3.70 Å.", "Formation energy: −0.738 eV per atom, from fcc Pb (space group Fm-3m), α-Ga (space group Cmce), Ge (space group Fd-3m) and orthorhombic S₈ (space group Fddd).", "Magnetism: no moments survive from a start with parallel spins.", "Band gap (r²SCAN+rVV10): 2.57 eV, indirect, from M to A. The least direct gap is 2.67 eV, at A.", "Band gap in r²SCAN+rVV10, with spin–orbit coupling: 2.30 eV, against 2.57 eV without it. The edges weren't searched for, so the gap with it may be narrower. With it the least direct gap is 2.39 eV.", "In r²SCAN+rVV10 the coupling raises the formation energy by 0.047 eV per atom, to −0.691."]}, "run_times": {"this_calculation": ["The learned potential PET-MAD, first guess at the structure, which DFT may not use (42 atoms): 26 s on 4 vCPUs (AMD EPYC).", "r²SCAN+rVV10 single point, 2 runs (42 atoms): 24 s (54 k-points) and 34 s (12 k-points, spin-polarised) on 16 vCPUs (AMD EPYC).", "r²SCAN+rVV10 single point (42 atoms, 8 k-points): 26 s on 4 vCPUs (AMD EPYC).", "r²SCAN+rVV10 relaxation (42 atoms, 12 k-points, 7 steps): 2.2 min on 16 vCPUs (Intel Xeon).", "r²SCAN+rVV10 single point with band energies, 3 runs (42 atoms, 12 k-points): from 23 s (bands at 9 k-points) to 78 s (bands at 35 k-points) on 16 vCPUs (AMD EPYC), summing to 2.2 min.", "r²SCAN+rVV10+SOC single point with band energies (42 atoms, 8 k-points, bands at 12 k-points): 99 s on 16 vCPUs (AMD EPYC).", "Together these used 1.9 vCPU-hours."]}}